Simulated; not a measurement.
{"formula": "MnPt5Bi", "space_group": "P4/mmm", "property": "magnetocrystalline anisotropy and orbital moments", "method": {"name": "r²SCAN with spin–orbit coupling, in the projected form, by second variation, summed by tetrahedra", "program": "dft", "known_error": "On 20 ferromagnetic metals in our tests, given their measured structures and orders, it had the measured easy direction for 16 and the anisotropy constant within a factor of two for 10, but another order can reverse its sign. r²SCAN has no unique form for spins that can tilt. On 60 random magnets with small cells, in the DFT code but with smearing, older PAW data and coarser k-meshes, the spin–orbit part in its multicollinear form, which we trust less, differed from the projected form's by a median of 21%, and had the other sign for 6. In the projected form, second variation came within 10% of self-consistent runs for 56 of the 58 of those that had both."}, "notes": ["The anisotropy is for 0 K, and includes the dipolar energy. We haven't tested the orbital moments against measurements.", "An element's sites are numbered as they come in the structure.", "The remaining notes are on the crystal's structure and ground state.", "r²SCAN can give a metal moments that are too large, or that the real one lacks, and can choose the wrong order."], "caution": "Some of these results are doubtful; see the notes after them.", "structure": {"cell": {"a": 3.93, "c": 7.952}, "sites": [["Mn", "1a", 0, 0, 0], ["Pt", "1c", 0.5, 0.5, 0], ["Pt", "4i", 0, 0.5, 0.2439], ["Bi", "1d", 0.5, 0.5, 0.5]], "relaxed_in": "r²SCAN", "starting_structure": "a calculated one from the Alexandria database"}, "values": {"anisotropy_constant_MJ_per_m3": -0.23, "anisotropy_energy_meV_per_magnetic_atom": -0.18, "easy_plane_at_right_angles_to": "c", "direction_is_clear_of_the_k_point_error": true, "field_that_turns_it_out_of_the_plane_T": 1.3, "spin_magnetisation_T": 0.45, "orbital_moments_μB": {"spins along c": {"Mn": 0.029, "Pt1": 0.011, "Pt2": 0.009, "Bi": -0.001}, "spins along a": {"Mn": 0.02, "Pt1": 0.025, "Pt2": 0.013, "Bi": -0.003}}}, "ground_state": {"method": "r²SCAN", "program": "dft", "energy_above_hull_meV_per_atom": 53, "magnetic_order": "ferromagnetic"}, "notes_on_the_results": {"notes": ["Spin–orbit coupling is added to the collinear state by second variation. In r²SCAN the spin moments within atomic spheres are Mn 4.13, Pt1 0.22, Pt2 0.10 μB.", "The spins lie in the plane at right angles to c. Along c they cost 0.177 meV per magnetic atom more, so K = −0.230 MJ/m³, to within about 0.087 from the k-points and how they are summed.", "In meV per magnetic atom, the energy along a less that along c is made of +0.021 from spin–orbit coupling in second variation with smearing, −0.133 from removing the smearing and −0.065 from the dipolar fields between the atoms (without a sample's shape). Half the change in each element's spin–orbit energy is Mn +0.151, Pt −0.352, Bi +0.205. That splits what two elements cause together equally between them, and would add up to the first part if second order were exact. The shares leave out what removing the smearing adds, so they are at best a rough guide to which element causes the anisotropy.", "Orbital moments are means over a site's atoms, projected on orthogonalised (Löwdin) atomic orbitals, in second variation, and positive where parallel to the atom's spin.", "As a magnet it has no easy axis, and so no magnetic hardness.", "The elements' parts nearly cancel, so second variation may be far off a self-consistent result.", "The dipolar part is summed over the spin density of the run without spin–orbit coupling. It leaves out each atom's field on itself, taking an atom to be all the points that lie nearest to it. With touching spheres as the atoms, it would be −0.066 meV per magnetic atom, in place of −0.065.", "In its projected form, r²SCAN sees the spin density only along the direction that is being tested, so a tilt of the spins away from that direction has no exchange field.", "By the DFT code's own check, second variation's spin–orbit part may be off even in sign, through terms of higher order in the coupling or too coarse a k-mesh.", "The finest k-mesh has 11,664 points. The directions' energies are summed on it by tetrahedra, which have no smearing but converge more slowly with the k-mesh. The density, the spin and orbital moments and the elements' shares have a Gaussian smearing of 0.1 eV. The PAW data and the cutoff, of 627 eV, are the defaults of the DFT code."]}, "run_times": {"this_property": ["r²SCAN single point (7 atoms, 432 k-points, spin-polarised): 70 s on 4 vCPUs (Intel Xeon).", "NumPy and SciPy, dipolar sum over the spin density: 7 s on 4 vCPUs (Intel Xeon).", "r²SCAN single point with force-theorem magnetic anisotropy, continued from the converged state, 2 runs (7 atoms, 432 k-points, spin-polarised): 5.4 min (3,456-point k-mesh for the non-self-consistent bands) and 15 min (11,664-point k-mesh for the non-self-consistent bands) on 4 vCPUs (Intel Xeon).", "Together these used 88 vCPU-minutes."]}}